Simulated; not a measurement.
{"formula": "CuNiFe4O8", "space_group": "C2/m", "property": "magnetic ordering temperature, exchange couplings and magnons", "method": {"name": "r²SCAN linear response, with a classical Monte Carlo", "program": "The DFT code and UppASD 6.0.2"}, "notes": ["The spins are turned slightly, with all the electrons free to relax, and the energy is mapped on E = −Σ J e·e over pairs of unit vectors, so a positive J favours parallel spins.", "In a ferrimagnet the Curie–Weiss temperature describes only the susceptibility far above the transition, and says little about the transition itself.", "The response leaves out the U with which the crystal was relaxed.", "The Curie–Weiss temperature is much rougher than an ordering temperature, and can have the wrong sign where couplings compete.", "A coupling's neighbours are the number of such pairs that an atom of its first site has, on average.", "An element's sites are numbered as they come in the structure.", "The remaining notes are on the crystal's structure and ground state.", "In our tests on ten oxides and oxychlorides of divalent Cu, the gap in r²SCAN with a U missed measured ones by 0.4 eV on average, and was from 1.0 too narrow to 0.4 too wide.", "r²SCAN+U can choose the wrong magnetic order, or give one to a crystal that really has none.", "Where Cu is beyond divalent, the gap and the moments can be false: r²SCAN with a U gave both to LaCuO₃, whose films are paramagnetic metals (Wang et al., arXiv:2504.07369, 2025)."], "values": {"curie_temperature_K": 736, "mean_field_temperature_K": 1010, "curie_weiss_temperature_K": -1070, "model_keeps_the_order": true, "magnon_bandwidth_meV": 167, "spin_wave_stiffness_meV_Å2": 1630, "exchange_stiffness_pJ_per_m": 13, "mean_spins_with_what_they_induce_μB": {"Cu": 0.86, "Ni": 1.87, "Fe1": 4.7, "Fe2": 4.57}, "chief_couplings": [{"pair": "Cu–Ni", "distance_Å": 2.92, "neighbours": 2, "spins": "parallel", "J_meV": 3.2}, {"pair": "Fe1–Fe1", "distance_Å": 2.94, "neighbours": 2, "spins": "parallel", "J_meV": -3.8}, {"pair": "Ni–Fe1", "distance_Å": 2.97, "neighbours": 4, "spins": "parallel", "J_meV": 4.0}, {"pair": "Cu–Fe1", "distance_Å": 2.98, "neighbours": 4, "spins": "parallel", "J_meV": -0.9}, {"pair": "Cu–Fe2", "distance_Å": 3.41, "neighbours": 4, "spins": "opposed", "J_meV": -19.3}, {"pair": "Cu–Fe2", "distance_Å": 3.59, "neighbours": 2, "spins": "opposed", "J_meV": 4.0}, {"pair": "Ni–Fe2", "distance_Å": 3.44, "neighbours": 4, "spins": "opposed", "J_meV": -17.8}, {"pair": "Ni–Fe2", "distance_Å": 3.59, "neighbours": 2, "spins": "opposed", "J_meV": -18.2}, {"pair": "Fe1–Fe2", "distance_Å": 3.45, "neighbours": 4, "spins": "opposed", "J_meV": -38.9}, {"pair": "Fe1–Fe2", "distance_Å": 3.48, "neighbours": 2, "spins": "opposed", "J_meV": -50.7}]}, "structure": {"cell": {"a": 10.39, "b": 5.876, "c": 5.844, "beta": 124.63}, "sites": [["Cu", "2a", 0, 0, 0], ["Ni", "2c", 0, 0, 0.5], ["Fe", "4e", 0.25, 0.25, 0], ["Fe", "4i", 0.384, 0, 0.6384], ["O", "4i", 0.2455, 0, 0.755], ["O", "4i", 0.2685, 0, 0.2495], ["O", "8j", 0.0121, 0.2363, 0.7708]], "relaxed_in": "r²SCAN+U (U = 3 eV on Cu, 2.4 eV on Ni and 2.5 eV on Fe)", "starting_structure": "a calculated one from the Materials Project"}, "ground_state": {"method": "r²SCAN+U", "program": "dft", "energy_above_hull_meV_per_atom": 15, "magnetic_order": "ferrimagnetic"}, "notes_on_the_results": {"notes": ["In this calculation it is an insulator, with a gap of 0.45 eV. That is judged on a k-mesh, between whose points so narrow a gap may close. The moment on O1 (0.12 μB) counts as induced, and not as a spin. Induced moments are by Hirshfeld's partitioning.", "All of one atom's couplings add up to: Cu +68.6, Ni +122, Fe1 +248, Fe2 +332 meV. In such a sum each counts as positive where it favours this order. The model fades them out between 7 and 14 Å, and each sum is of the faded ones, though the chief couplings are given whole. In the model, parallel spins lie 229 meV per spin above this order, with the structure held.", "In the model this order is stable against every small turn, so no spiral, canting or other order lies lower.", "The magnons are from linear spin-wave theory without anisotropy. Their stiffness is the geometric mean of three principal values that run from 1400 to 2100 meV Å².", "The response is on a k-mesh of 216 points, with a smearing of 0.05 eV.", "With the same couplings, quantum spins that all had one S would have mean-field and Curie–Weiss temperatures (S + 1)/S times as large as these classical ones. But the model's moments differ in size, and if the real spins do too, no such factor holds.", "For Cr, Mn, Fe and Ni, r²SCAN's couplings are usually too strong (judging by Alaei et al., arXiv:2504.15764). Classical spins order too low, which partly hides that in the temperature.", "On Cu, r²SCAN's magnons are probably too high, as Sr₂CuO₂Cl₂'s are by nearly half."]}, "run_times": {"this_property": ["r²SCAN single point (14 atoms, 120 k-points, spin-polarised, light settings): 36 s on 4 vCPUs (AMD EPYC).", "r²SCAN single point with exchange couplings (14 atoms, 6×6×6 k-mesh, spin-polarised): 93 s on 16 vCPUs (Intel Xeon).", "UppASD, classical Heisenberg Monte Carlo temperature scan with the model's ground state and spin waves (6 spins and 1,430 couplings per cell, supercells of some thousands of spins): 4.5 min on 2 vCPUs (AMD EPYC).", "Together these used 36 vCPU-minutes."]}}